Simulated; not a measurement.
{"formula": "NaPrO2", "space_group": "I4_1/amd", "property": "point defect", "of": {"defect": "Zr on Pr's site"}, "method": {"name": "HSE06 supercell at one k-point, with the atoms held where r²SCAN left them after a search in PBEsol, and corrected for its size", "program": "VASP 6.6.1, with our DFT code for the band gap and the permittivities, and pydefect 0.10.1 for the correction"}, "notes": ["Charges from +1 to −1 were calculated, in a supercell of 64 atoms whose images lie 9.6 Å apart. There, at one mean-value k-point, away from Γ, VASP relaxed nine defect structures with PBEsol, and then, with r²SCAN, the best at each charge that the defect held. A relaxation stops, often at its first step in the second functional, once it is predicted to gain under 4 meV more in the first or 8 meV in the second, and that gain is counted. One that runs out of steps may have up to 50 meV left. The size correction (after Kumagai and Oba) uses a static permittivity of 14 to 27 by axis.", "Only the nearest neighbours are listed, so longer bonds may be left out.", "The remaining notes are on the crystal's structure and ground state.", "Pr is calculated as trivalent, with its 4f electrons held in the core, so their moment and levels are left out. Its PAW file is pslibrary's, regenerated with an added f projector that was set by agreement with VASP.", "Pr's filled 4f level can really lie above the anions' bands, and narrow the gap greatly.", "The gap in r²SCAN is usually too narrow, unless a real 4f level lies inside it."], "caution": "Some of these results are doubtful; see the notes after them.", "values": {"host_band_gap_eV": 4.74, "stable_charges": [1, 0], "further_charges_may_be_stable": true, "transition_levels": [{"charges": "+1/0", "above_valence_band_eV": null, "below_conduction_band_eV": null}]}, "structure": {"origin_choice": 2, "cell": {"a": 4.784, "c": 11.135}, "sites": [["Na", "4a", 0, 0.75, 0.125], ["Pr", "4b", 0, 0.25, 0.375], ["O", "8e", 0, 0.25, 0.156]], "relaxed_in": "r²SCAN", "starting_structure": "a calculated one from the Materials Project"}, "ground_state": {"method": "r²SCAN", "program": "our DFT code", "energy_above_hull_meV_per_atom": 0, "magnetic_order_without_4f_moments": "none"}, "notes_on_the_results": {"notes": ["VASP then ran HSE06 on two of the defect's structures and on the perfect cell, with the atoms held. Those are the states that were stable in r²SCAN or might become so, with any other spin that lay lowest in PBEsol but that neither of the two could hold, and the hybrid hasn't tested any other charge. The valence-band top is the perfect cell's highest level, moved by r²SCAN's step from its k-point to the true top, and the gap of 4.7 eV is HSE06's by our DFT code. The 4f electrons of Pr are held in the core, so any band edge, level or trapping that they would bring is left out.", "As the Fermi level rises through the gap, the defect's charge goes from +1 to 0. (+1/0) isn't settled: at a charge of 0, the study in r²SCAN, with self-interaction taken out, traps its electron, and the hybrid binds it less than that study does, and by under 0.6 eV if at all, on a structure from that study. It isn't known whether the defect can turn negative.", "Counting from the valence-band top, the study from r²SCAN's energies, in the same gap, has (+1/0) at 4.32 eV. That study's energy at a charge of 0 isn't plain r²SCAN's, whose self-interaction tends to spread a carrier. The trapped electron's energy is taken from its orbital, as calculated in the same structure without that carrier.", "At a charge of +1, it has 6 O at 2.12 to 2.21 Å, where Pr had 6 O at 2.42 Å.", "With self-interaction taken out, the study in r²SCAN traps an electron 0.42 eV from the conduction-band bottom, at a charge of 0. Methods can differ by half an eV or more on such a carrier, even on one structure.", "Where Zr has a partly filled d or f shell, its levels are less sure, since its structures and spins come from semilocal functionals, and a hybrid too can misplace such a shell. At a charge of −1 the extra electrons spread widely from each of the search's usual starting structures that settled in PBEsol, whose conduction band lies too low. So three distorted starting structures were relaxed again at a k-point where that band lies 0.91 eV higher. None gave a settled structure with those electrons localised in the gap. A DX centre isn't ruled out.", "These further numbers aren't settled. A state at a charge of 0 isn't counted, since a carrier is bound less than in r²SCAN with its self-interaction taken out. If it is counted, then by HSE06's own states, at +1 and 0, (+1/0) lies 0.30 eV inside the conduction band.", "No starting structure put a second electron into the first one's distortion, so a state with two may lie lower than any here, which would deepen its level or add one.", "HSE06 often makes so wide a gap too narrow, by a few tenths of an eV or, in the widest, by over 2 eV, so levels may lie further from one edge or both than is given, and one just inside the true gap may be missed.", "The remaining notes are on the crystal's structure and ground state.", "Learned potentials relaxed some other structures of this formula and put them higher, and DFT didn't calculate them, so one may still be lower."], "on_the_method": {"known_error": "Twenty donors' levels were 0.13 eV from measured ones on average, but the eight deeper than 0.1 eV were 0.3 off and the worst 1.2."}}, "run_times": {"this_property": ["Our DFT code, r²SCAN single point (8 atoms, 75 k-points): 6 s on 4 vCPUs (Intel Xeon).", "Our DFT code, HSE06 single point with band energies (8 atoms, 75 k-points, bands at 2 k-points): 24 s on 16 vCPUs (AMD EPYC).", "Our DFT code, r²SCAN single point with band energies (8 atoms, 147 k-points, bands at 4 k-points): 8 s on 4 vCPUs (Intel Xeon).", "Our DFT code, r²SCAN DFPT Γ-point phonons, permittivity and Born charges with their ground state (8 atoms, 75 k-points, 144-point k-mesh for the field's response in a reduced basis, 384-point k-mesh for the sum of the electric susceptibility): 3.3 min on 4 vCPUs (AMD EPYC).", "pydefect, finite-size charge corrections, 15 runs: 2 to 4 s each on 4 vCPUs, summing to 41 s.", "Its runs, timed or not, include those on the perfect crystal, and the semilocal search for the defect's structures."]}}